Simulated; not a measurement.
{"material": "amorphous Ca₀.₈Ta₀.₂O₁.₁₁N₀.₁₂ on GaN", "family": "amorphous insulators on GaN and silicon carbide", "design": {"channel": "GaN", "host": "Ca", "guest": "Ta", "share": 0.2, "nitrogen": 0.1}, "what": "one periodic stack of amorphous Ca₀.₈Ta₀.₂O₁.₁₁N₀.₁₂ and GaN(0001), with two interfaces", "formula": "Ca40Ga120Ta10H18N126O65", "method": "Quenched from the melt with the learned potential PET-MAD, and partly relaxed in r²SCAN with the channel's inner planes held. The barriers use this stack's line-up, HSE06 edges for the channel, and dielectric-dependent PBE0 edges for the vibrating glass. The channel is two mirrored halves, whose backs are capped with hydrogen and face each other across a gap.", "check_against_measurements": {"summary": "Barriers for holes were compared with 18 photoemission values from three groups, mostly of simple oxides on GaN. A change of insulator within one group's values was 0.63 eV off, against 1.03 eV for predicting no change, but among the metal oxides alone it was hardly better than predicting no change. Barriers for electrons failed the same check (1.6 eV off, no better than no change), and oxynitrides, the interface's own dipole and the other properties are unchecked.", "properties": {"barrier for holes": {"bar": "missed, with an error in a change of 0.63 eV, where 0.5 was allowed and predicting no change gives 1.03", "least_change_taken_as_resolved": "0.65 eV"}}, "failed": {"barrier for electrons": "an error in a change of 1.63 eV, against a bar of 0.50 and 1.60 for predicting no change"}}, "known_limit": "Against 12 measured cases on GaN and SiC, ten of this method's conduction edges were within about 0.8 eV, as often high as low. MgO's was about 3 eV too low, and that of an oxide of Al and Ti 1.5 eV too high. So a change in the barrier for electrons between insulators was no better than predicting none.", "caveats": ["By our own rule, a cell is partly crystallised if its cations' strongest Bragg peak is over half a perfect crystal's. Glassy ones have 0.15 to 0.4 of it, and some lie between.", "The hybrid's gaps of these glasses can miss those of real films by about 2 eV either way. Silica's is 9.9 eV against a measured 8.9 (Afanas'ev and Stesmans, 2000), and MgO's barriers on GaN are 2.3 eV for holes and 0.1 for electrons, against a measured 1.2 and 2.8 (Supardan and colleagues, 2019)."], "quench_ps": 13.8, "partly_crystallised": false, "strongest_bragg_peak_of_the_cations": 0.221, "barriers_ev": {"electrons": 0.17, "holes": 1.387}, "r2scan_gap_at_one_k_point_ev": 1.856, "largest_force_left_ev_angstrom": 0.13, "structure_from_learned_potential": {"lattice_angstrom": [[9.567, 5.524, 0.0], [-9.567, 5.524, 0.0], [0.0, 0.0, 50.838]], "sites_fractional": [["Ga", 0.0064, 0.5021, 0.554], ["Ga", 0.1654, 0.8276, 0.5522], ["Ga", 0.9775, 0.9891, 0.5517], ["Ga", 0.1749, 0.3356, 0.5553], ["Ga", 0.3356, 0.669, 0.5517], ["Ga", 0.3279, 0.1495, 0.5538], ["Ga", 0.4996, 0.5008, 0.5519], ["Ga", 0.6808, 0.8347, 0.5498], ["Ga", 0.5165, 0.9953, 0.5511], ["Ga", 0.6616, 0.3362, 0.5547], ["Ga", 0.8371, 0.6677, 0.5446], ["Ga", 0.8387, 0.1736, 0.5525], ["N", 0.1658, 0.6643, 0.5385], ["N", 0.3397, 0.9899, 0.5402], ["N", 0.1595, 0.1563, 0.5421], ["N", 0.334, 0.5011, 0.5392], ["N", 0.5082, 0.8271, 0.5384], ["N", 0.4915, 0.3264, 0.5404], ["N", 0.6688, 0.6633, 0.5374], ["N", 0.8316, 0.0102, 0.5362], ["N", 0.6714, 0.1752, 0.5401], ["N", 0.8361, 0.4984, 0.5402], ["N", 0.0022, 0.8371, 0.5384], ["N", 0.0077, 0.3373, 0.5408], ["Ga", 0.1662, 0.6658, 0.5008], ["Ga", 0.3345, 0.9989, 0.5014], ["Ga", 0.166, 0.1661, 0.5023], ["Ga", 0.3327, 0.4998, 0.5012], ["Ga", 0.5004, 0.8322, 0.5004], ["Ga", 0.4987, 0.332, 0.5018], ["Ga", 0.6649, 0.666, 0.4994], ["Ga", 0.8335, 0.002, 0.4993], ["Ga", 0.6679, 0.1682, 0.5014], ["Ga", 0.8338, 0.4971, 0.5007], ["Ga", 0.0024, 0.836, 0.4998], ["Ga", 0.0018, 0.3339, 0.5019], ["N", 0.0, 0.5, 0.4882], ["N", 0.1667, 0.8333, 0.4882], ["N", 0.0, 0.0, 0.4882], ["N", 0.1667, 0.3333, 0.4882], ["N", 0.3333, 0.6667, 0.4882], ["N", 0.3333, 0.1667, 0.4882], ["N", 0.5, 0.5, 0.4882], ["N", 0.6667, 0.8333, 0.4882], ["N", 0.5, 0.0, 0.4882], ["N", 0.6667, 0.3333, 0.4882], ["N", 0.8333, 0.6667, 0.4882], ["N", 0.8333, 0.1667, 0.4882], ["Ga", 0.0, 0.5, 0.4497], ["Ga", 0.1667, 0.8333, 0.4497], ["Ga", 0.0, 0.0, 0.4497], ["Ga", 0.1667, 0.3333, 0.4497], ["Ga", 0.3333, 0.6667, 0.4497], ["Ga", 0.3333, 0.1667, 0.4497], ["Ga", 0.5, 0.5, 0.4497], ["Ga", 0.6667, 0.8333, 0.4497], ["Ga", 0.5, 0.0, 0.4497], ["Ga", 0.6667, 0.3333, 0.4497], ["Ga", 0.8333, 0.6667, 0.4497], ["Ga", 0.8333, 0.1667, 0.4497], ["N", 0.1667, 0.6667, 0.4371], ["N", 0.3333, 1.0, 0.4371], ["N", 0.1667, 0.1667, 0.4371], ["N", 0.3333, 0.5, 0.4371], ["N", 0.5, 0.8333, 0.4371], ["N", 0.5, 0.3333, 0.4371], ["N", 0.6667, 0.6667, 0.4371], ["N", 0.8333, 1.0, 0.4371], ["N", 0.6667, 0.1667, 0.4371], ["N", 0.8333, 0.5, 0.4371], ["N", 0.0, 0.8333, 0.4371], ["N", 1.0, 0.3333, 0.4371], ["Ga", 0.1667, 0.6667, 0.3986], ["Ga", 0.3333, 1.0, 0.3986], ["Ga", 0.1667, 0.1667, 0.3986], ["Ga", 0.3333, 0.5, 0.3986], ["Ga", 0.5, 0.8333, 0.3986], ["Ga", 0.5, 0.3333, 0.3986], ["Ga", 0.6667, 0.6667, 0.3986], ["Ga", 0.8333, 1.0, 0.3986], ["Ga", 0.6667, 0.1667, 0.3986], ["Ga", 0.8333, 0.5, 0.3986], ["Ga", 0.0, 0.8333, 0.3986], ["Ga", 1.0, 0.3333, 0.3986], ["N", 0.0, 0.5, 0.386], ["N", 0.1667, 0.8333, 0.386], ["N", 0.0, 0.0, 0.386], ["N", 0.1667, 0.3333, 0.386], ["N", 0.3333, 0.6667, 0.386], ["N", 0.3333, 0.1667, 0.386], ["N", 0.5, 0.5, 0.386], ["N", 0.6667, 0.8333, 0.386], ["N", 0.5, 0.0, 0.386], ["N", 0.6667, 0.3333, 0.386], ["N", 0.8333, 0.6667, 0.386], ["N", 0.8333, 0.1667, 0.386], ["Ga", 0.0, 0.5, 0.3476], ["Ga", 0.1667, 0.8333, 0.3476], ["Ga", 0.0, 0.0, 0.3476], ["Ga", 0.1667, 0.3333, 0.3476], ["Ga", 0.3333, 0.6667, 0.3476], ["Ga", 0.3333, 0.1667, 0.3476], ["Ga", 0.5, 0.5, 0.3476], ["Ga", 0.6667, 0.8333, 0.3476], ["Ga", 0.5, 0.0, 0.3476], ["Ga", 0.6667, 0.3333, 0.3476], ["Ga", 0.8333, 0.6667, 0.3476], ["Ga", 0.8333, 0.1667, 0.3476], ["N", 0.1667, 0.6667, 0.335], ["N", 0.3333, 1.0, 0.335], ["N", 0.1667, 0.1667, 0.335], ["N", 0.3333, 0.5, 0.335], ["N", 0.5, 0.8333, 0.335], ["N", 0.5, 0.3333, 0.335], ["N", 0.6667, 0.6667, 0.335], ["N", 0.8333, 1.0, 0.335], ["N", 0.6667, 0.1667, 0.335], ["N", 0.8333, 0.5, 0.335], ["N", 0.0, 0.8333, 0.335], ["N", 1.0, 0.3333, 0.335], ["H", 0.3333, 1.0, 0.3149], ["H", 0.1667, 0.1667, 0.3149], ["H", 0.3333, 0.5, 0.3149], ["H", 0.5, 0.8333, 0.3149], ["H", 0.6667, 0.6667, 0.3149], ["H", 0.6667, 0.1667, 0.3149], ["H", 0.8333, 0.5, 0.3149], ["H", 0.0, 0.8333, 0.3149], ["H", 1.0, 0.3333, 0.3149], ["Ga", 0.002, 0.4957, 0.9994], ["Ga", 0.1899, 0.8379, 0.9997], ["Ga", 0.0055, 0.0197, 1.0], ["Ga", 0.1425, 0.3154, 0.9994], ["Ga", 0.3311, 0.6842, 0.9986], ["Ga", 0.3303, 0.1622, 0.9993], ["Ga", 0.4911, 0.4928, 0.999], ["Ga", 0.6695, 0.8315, 0.0003], ["Ga", 0.4857, 0.983, 0.9994], ["Ga", 0.6707, 0.3345, 0.9979], ["Ga", 0.8466, 0.6754, 0.9985], ["Ga", 0.8484, 0.1608, 0.0011], ["N", 0.1602, 0.6628, 0.0137], ["N", 0.3393, 0.0067, 0.0147], ["N", 0.1745, 0.1724, 0.0142], ["N", 0.3212, 0.4996, 0.0086], ["N", 0.5054, 0.8296, 0.0138], ["N", 0.5007, 0.3307, 0.0115], ["N", 0.6672, 0.661, 0.0108], ["N", 0.831, 0.9904, 0.0149], ["N", 0.6677, 0.1582, 0.0087], ["N", 0.8365, 0.5027, 0.0115], ["N", 0.0153, 0.8472, 0.0099], ["N", 0.9948, 0.3344, 0.0153], ["Ga", 0.1655, 0.6657, 0.0514], ["Ga", 0.3339, 0.0011, 0.0519], ["Ga", 0.1681, 0.1674, 0.0516], ["Ga", 0.3308, 0.5001, 0.0495], ["Ga", 0.5009, 0.8329, 0.0514], ["Ga", 0.5, 0.3325, 0.0502], ["Ga", 0.667, 0.6658, 0.05], ["Ga", 0.8328, 0.9985, 0.0521], ["Ga", 0.6667, 0.1652, 0.0495], ["Ga", 0.8341, 0.5004, 0.0501], ["Ga", 0.0029, 0.8359, 0.0498], ["Ga", 1.0, 0.3342, 0.0522], ["N", 0.0, 0.5, 0.0637], ["N", 0.1667, 0.8333, 0.0637], ["N", 0.0, 0.0, 0.0637], ["N", 0.1667, 0.3333, 0.0637], ["N", 0.3333, 0.6667, 0.0637], ["N", 0.3333, 0.1667, 0.0637], ["N", 0.5, 0.5, 0.0637], ["N", 0.6667, 0.8333, 0.0637], ["N", 0.5, 0.0, 0.0637], ["N", 0.6667, 0.3333, 0.0637], ["N", 0.8333, 0.6667, 0.0637], ["N", 0.8333, 0.1667, 0.0637], ["Ga", 0.0, 0.5, 0.1022], ["Ga", 0.1667, 0.8333, 0.1022], ["Ga", 0.0, 0.0, 0.1022], ["Ga", 0.1667, 0.3333, 0.1022], ["Ga", 0.3333, 0.6667, 0.1022], ["Ga", 0.3333, 0.1667, 0.1022], ["Ga", 0.5, 0.5, 0.1022], ["Ga", 0.6667, 0.8333, 0.1022], ["Ga", 0.5, 0.0, 0.1022], ["Ga", 0.6667, 0.3333, 0.1022], ["Ga", 0.8333, 0.6667, 0.1022], ["Ga", 0.8333, 0.1667, 0.1022], ["N", 0.1667, 0.6667, 0.1148], ["N", 0.3333, 1.0, 0.1148], ["N", 0.1667, 0.1667, 0.1148], ["N", 0.3333, 0.5, 0.1148], ["N", 0.5, 0.8333, 0.1148], ["N", 0.5, 0.3333, 0.1148], ["N", 0.6667, 0.6667, 0.1148], ["N", 0.8333, 1.0, 0.1148], ["N", 0.6667, 0.1667, 0.1148], ["N", 0.8333, 0.5, 0.1148], ["N", 0.0, 0.8333, 0.1148], ["N", 1.0, 0.3333, 0.1148], ["Ga", 0.1667, 0.6667, 0.1533], ["Ga", 0.3333, 1.0, 0.1533], ["Ga", 0.1667, 0.1667, 0.1533], ["Ga", 0.3333, 0.5, 0.1533], ["Ga", 0.5, 0.8333, 0.1533], ["Ga", 0.5, 0.3333, 0.1533], ["Ga", 0.6667, 0.6667, 0.1533], ["Ga", 0.8333, 1.0, 0.1533], ["Ga", 0.6667, 0.1667, 0.1533], ["Ga", 0.8333, 0.5, 0.1533], ["Ga", 0.0, 0.8333, 0.1533], ["Ga", 1.0, 0.3333, 0.1533], ["N", 0.0, 0.5, 0.1659], ["N", 0.1667, 0.8333, 0.1659], ["N", 0.0, 0.0, 0.1659], ["N", 0.1667, 0.3333, 0.1659], ["N", 0.3333, 0.6667, 0.1659], ["N", 0.3333, 0.1667, 0.1659], ["N", 0.5, 0.5, 0.1659], ["N", 0.6667, 0.8333, 0.1659], ["N", 0.5, 0.0, 0.1659], ["N", 0.6667, 0.3333, 0.1659], ["N", 0.8333, 0.6667, 0.1659], ["N", 0.8333, 0.1667, 0.1659], ["Ga", 0.0, 0.5, 0.2043], ["Ga", 0.1667, 0.8333, 0.2043], ["Ga", 0.0, 0.0, 0.2043], ["Ga", 0.1667, 0.3333, 0.2043], ["Ga", 0.3333, 0.6667, 0.2043], ["Ga", 0.3333, 0.1667, 0.2043], ["Ga", 0.5, 0.5, 0.2043], ["Ga", 0.6667, 0.8333, 0.2043], ["Ga", 0.5, 0.0, 0.2043], ["Ga", 0.6667, 0.3333, 0.2043], ["Ga", 0.8333, 0.6667, 0.2043], ["Ga", 0.8333, 0.1667, 0.2043], ["N", 0.1667, 0.6667, 0.2169], ["N", 0.3333, 1.0, 0.2169], ["N", 0.1667, 0.1667, 0.2169], ["N", 0.3333, 0.5, 0.2169], ["N", 0.5, 0.8333, 0.2169], ["N", 0.5, 0.3333, 0.2169], ["N", 0.6667, 0.6667, 0.2169], ["N", 0.8333, 1.0, 0.2169], ["N", 0.6667, 0.1667, 0.2169], ["N", 0.8333, 0.5, 0.2169], ["N", 0.0, 0.8333, 0.2169], ["N", 1.0, 0.3333, 0.2169], ["H", 0.3333, 1.0, 0.237], ["H", 0.1667, 0.1667, 0.237], ["H", 0.3333, 0.5, 0.237], ["H", 0.5, 0.8333, 0.237], ["H", 0.6667, 0.6667, 0.237], ["H", 0.6667, 0.1667, 0.237], ["H", 0.8333, 0.5, 0.237], ["H", 0.0, 0.8333, 0.237], ["H", 1.0, 0.3333, 0.237], ["N", 0.3205, 0.7041, 0.5875], ["Ca", 0.1201, 0.9493, 0.6153], ["O", 0.9216, 0.2801, 0.7876], ["O", 0.316, 0.5977, 0.6998], ["O", 0.3784, 0.3664, 0.8011], ["O", 0.3523, 0.9208, 0.7266], ["Ta", 0.6049, 0.9086, 0.8506], ["O", 0.5907, 0.9874, 0.5845], ["O", 0.1227, 0.0436, 0.7372], ["O", 0.2481, 0.8507, 0.6306], ["O", 0.124, 0.2696, 0.6906], ["O", 0.2512, 0.4093, 0.7492], ["O", 0.4484, 0.2033, 0.7426], ["Ca", 0.6423, 0.1569, 0.8932], ["Ta", 0.7864, 0.249, 0.7625], ["Ca", 0.8812, 0.8663, 0.8819], ["O", 0.0646, 0.0933, 0.7885], ["O", 0.856, 0.0243, 0.6339], ["Ca", 0.1074, 0.8371, 0.7157], ["O", 0.5832, 0.1286, 0.6981], ["O", 0.0446, 0.0052, 0.9122], ["Ca", 0.2915, 0.7985, 0.8954], ["O", 0.3713, 0.0332, 0.9086], ["O", 0.2988, 0.1248, 0.964], ["Ca", 0.7144, 0.5752, 0.6101], ["Ca", 0.0805, 0.4481, 0.6764], ["Ca", 0.77, 0.7755, 0.7162], ["Ta", 0.3158, 0.3543, 0.8346], ["Ta", 0.7396, 0.9658, 0.603], ["O", 0.9125, 0.7267, 0.8505], ["O", 0.1052, 0.7867, 0.5866], ["Ca", 0.2574, 0.1489, 0.8928], ["Ca", 0.2902, 0.7874, 0.6691], ["O", 0.2028, 0.1753, 0.6383], ["Ca", 0.342, 0.3768, 0.6724], ["O", 0.6173, 0.1664, 0.6389], ["O", 0.5406, 0.5706, 0.7262], ["Ca", 0.4532, 0.0257, 0.6119], ["O", 0.064, 0.6618, 0.6818], ["Ca", 0.8161, 0.3302, 0.6148], ["N", 0.4319, 0.6638, 0.9129], ["Ca", 0.9509, 0.6315, 0.7759], ["O", 0.6825, 0.8488, 0.9637], ["Ca", 0.0632, 0.9391, 0.8256], ["O", 0.1451, 0.6224, 0.7718], ["O", 0.7482, 0.5571, 0.6903], ["Ca", 0.5999, 0.9678, 0.7237], ["Ca", 0.6132, 0.3444, 0.6608], ["O", 0.6465, 0.7885, 0.8695], ["Ca", 0.0978, 0.0657, 0.6749], ["O", 0.6365, 0.0654, 0.7668], ["Ca", 0.3087, 0.8404, 0.7689], ["Ta", 0.9013, 0.6549, 0.6671], ["O", 0.2203, 0.5938, 0.6392], ["Ca", 0.6724, 0.8736, 0.777], ["O", 0.862, 0.1677, 0.5893], ["O", 0.8966, 0.7619, 0.637], ["O", 0.1209, 0.8776, 0.783], ["O", 0.8553, 0.2402, 0.7301], ["Ca", 0.4815, 0.2896, 0.9422], ["Ta", 0.4132, 0.1069, 0.7096], ["O", 0.7615, 0.4052, 0.7613], ["O", 0.0154, 0.5078, 0.5911], ["Ca", 0.1543, 0.4453, 0.787], ["Ca", 0.8256, 0.2731, 0.9448], ["O", 0.7168, 0.0644, 0.924], ["Ca", 0.4153, 0.6002, 0.6147], ["O", 0.7255, 0.1025, 0.8538], ["O", 0.2529, 0.1747, 0.8478], ["O", 0.4536, 0.2866, 0.6935], ["O", 0.6002, 0.8138, 0.6237], ["Ta", 0.3813, 0.5802, 0.7323], ["Ca", 0.7334, 0.73, 0.8305], ["O", 0.461, 0.511, 0.8531], ["O", 0.6847, 0.3446, 0.9619], ["Ca", 0.049, 0.2415, 0.6212], ["O", 0.4344, 0.88, 0.861], ["Ca", 0.5258, 0.8753, 0.9409], ["O", 0.0198, 0.4704, 0.9638], ["N", 0.9927, 0.1668, 0.9743], ["O", 0.4628, 0.75, 0.7515], ["O", 0.9334, 0.3037, 0.6492], ["Ca", 0.884, 0.0134, 0.9401], ["Ca", 0.285, 0.2122, 0.7671], ["Ca", 0.933, 0.1652, 0.827], ["O", 0.8368, 0.8037, 0.7908], ["O", 0.0707, 0.7142, 0.9087], ["O", 0.8733, 0.7044, 0.9626], ["Ca", 0.7488, 0.1193, 0.6662], ["O", 0.5258, 0.5355, 0.5866], ["Ca", 0.6679, 0.6546, 0.9472], ["O", 0.2598, 0.9988, 0.6859], ["Ca", 0.3836, 0.3099, 0.6075], ["Ta", 0.5063, 0.5701, 0.892], ["O", 0.8957, 0.9686, 0.8424], ["Ca", 0.2973, 0.4668, 0.9392], ["Ca", 0.1765, 0.9311, 0.9376], ["O", 0.8232, 0.5013, 0.643], ["O", 0.5118, 0.4692, 0.6408], ["O", 0.6936, 0.9088, 0.6913], ["Ca", 0.8803, 0.5772, 0.8831], ["O", 0.7982, 0.3764, 0.9076], ["N", 0.3975, 0.3878, 0.9068], ["Ca", 0.7389, 0.8207, 0.6563], ["O", 0.2162, 0.3505, 0.5903], ["O", 0.4729, 0.4759, 0.9628], ["Ca", 0.6234, 0.4196, 0.7272], ["O", 0.9387, 0.8338, 0.686], ["Ta", 0.9857, 0.9282, 0.7657], ["Ca", 0.034, 0.1944, 0.7296], ["O", 0.3217, 0.104, 0.5891], ["O", 0.1566, 0.3681, 0.8297], ["O", 0.6988, 0.6302, 0.9029], ["N", 0.8159, 0.8796, 0.5807], ["O", 0.592, 0.8378, 0.8169], ["O", 0.6668, 0.368, 0.5898], ["N", 0.3395, 0.8376, 0.973], ["Ca", 0.9252, 0.5672, 0.94], ["O", 0.8434, 0.9585, 0.7468], ["Ta", 0.1737, 0.6743, 0.6081], ["O", 0.9258, 0.7528, 0.7433]]}, "structure_after_r2scan": {"lattice_angstrom": [[9.567, 5.524, 0.0], [-9.567, 5.524, 0.0], [0.0, 0.0, 50.838]], "sites_fractional": [["Ga", 0.0026, 0.5017, 0.5542], ["Ga", 0.1614, 0.828, 0.5516], ["Ga", 0.9763, 0.9915, 0.5516], ["Ga", 0.1702, 0.3363, 0.5555], ["Ga", 0.3324, 0.67, 0.5524], ["Ga", 0.3268, 0.1528, 0.5538], ["Ga", 0.4951, 0.4988, 0.5528], ["Ga", 0.6808, 0.8357, 0.5497], ["Ga", 0.5118, 0.9957, 0.5515], ["Ga", 0.6608, 0.3387, 0.5546], ["Ga", 0.8361, 0.6673, 0.5454], ["Ga", 0.8352, 0.174, 0.5525], ["N", 0.1631, 0.6644, 0.5387], ["N", 0.3367, 0.991, 0.5404], ["N", 0.1582, 0.1589, 0.5421], ["N", 0.3313, 0.5018, 0.5397], ["N", 0.5067, 0.8284, 0.539], ["N", 0.4906, 0.3278, 0.5404], ["N", 0.6664, 0.6624, 0.5384], ["N", 0.8299, 0.0111, 0.5361], ["N", 0.6676, 0.1743, 0.5404], ["N", 0.8351, 0.499, 0.5399], ["N", 0.999, 0.8382, 0.5383], ["N", 0.0041, 0.3375, 0.5409], ["Ga", 0.1659, 0.6656, 0.5009], ["Ga", 0.3343, 0.9992, 0.5014], ["Ga", 0.1656, 0.1665, 0.5023], ["Ga", 0.3323, 0.5, 0.5016], ["Ga", 0.5002, 0.8322, 0.5007], ["Ga", 0.4986, 0.3323, 0.5018], ["Ga", 0.6646, 0.6655, 0.4998], ["Ga", 0.8335, 0.0023, 0.4992], ["Ga", 0.6674, 0.1681, 0.5016], ["Ga", 0.8339, 0.4975, 0.5007], ["Ga", 0.0017, 0.8358, 0.4998], ["Ga", 0.0014, 0.334, 0.502], ["N", 0.0, 0.5, 0.4882], ["N", 0.1667, 0.8333, 0.4882], ["N", 0.0, 0.0, 0.4882], ["N", 0.1667, 0.3333, 0.4882], ["N", 0.3333, 0.6667, 0.4882], ["N", 0.3333, 0.1667, 0.4882], ["N", 0.5, 0.5, 0.4882], ["N", 0.6667, 0.8333, 0.4882], ["N", 0.5, 0.0, 0.4882], ["N", 0.6667, 0.3333, 0.4882], ["N", 0.8333, 0.6667, 0.4882], ["N", 0.8333, 0.1667, 0.4882], ["Ga", 0.0, 0.5, 0.4497], ["Ga", 0.1667, 0.8333, 0.4497], ["Ga", 0.0, 0.0, 0.4497], ["Ga", 0.1667, 0.3333, 0.4497], ["Ga", 0.3333, 0.6667, 0.4497], ["Ga", 0.3333, 0.1667, 0.4497], ["Ga", 0.5, 0.5, 0.4497], ["Ga", 0.6667, 0.8333, 0.4497], ["Ga", 0.5, 0.0, 0.4497], ["Ga", 0.6667, 0.3333, 0.4497], ["Ga", 0.8333, 0.6667, 0.4497], ["Ga", 0.8333, 0.1667, 0.4497], ["N", 0.1667, 0.6667, 0.4371], ["N", 0.3333, 1.0, 0.4371], ["N", 0.1667, 0.1667, 0.4371], ["N", 0.3333, 0.5, 0.4371], ["N", 0.5, 0.8333, 0.4371], ["N", 0.5, 0.3333, 0.4371], ["N", 0.6667, 0.6667, 0.4371], ["N", 0.8333, 1.0, 0.4371], ["N", 0.6667, 0.1667, 0.4371], ["N", 0.8333, 0.5, 0.4371], ["N", 0.0, 0.8333, 0.4371], ["N", 1.0, 0.3333, 0.4371], ["Ga", 0.1667, 0.6667, 0.3986], ["Ga", 0.3333, 1.0, 0.3986], ["Ga", 0.1667, 0.1667, 0.3986], ["Ga", 0.3333, 0.5, 0.3986], ["Ga", 0.5, 0.8333, 0.3986], ["Ga", 0.5, 0.3333, 0.3986], ["Ga", 0.6667, 0.6667, 0.3986], ["Ga", 0.8333, 1.0, 0.3986], ["Ga", 0.6667, 0.1667, 0.3986], ["Ga", 0.8333, 0.5, 0.3986], ["Ga", 0.0, 0.8333, 0.3986], ["Ga", 1.0, 0.3333, 0.3986], ["N", 0.0, 0.5, 0.386], ["N", 0.1667, 0.8333, 0.386], ["N", 0.0, 0.0, 0.386], ["N", 0.1667, 0.3333, 0.386], ["N", 0.3333, 0.6667, 0.386], ["N", 0.3333, 0.1667, 0.386], ["N", 0.5, 0.5, 0.386], ["N", 0.6667, 0.8333, 0.386], ["N", 0.5, 0.0, 0.386], ["N", 0.6667, 0.3333, 0.386], ["N", 0.8333, 0.6667, 0.386], ["N", 0.8333, 0.1667, 0.386], ["Ga", 0.0, 0.5, 0.3476], ["Ga", 0.1667, 0.8333, 0.3476], ["Ga", 0.0, 0.0, 0.3476], ["Ga", 0.1667, 0.3333, 0.3476], ["Ga", 0.3333, 0.6667, 0.3476], ["Ga", 0.3333, 0.1667, 0.3476], ["Ga", 0.5, 0.5, 0.3476], ["Ga", 0.6667, 0.8333, 0.3476], ["Ga", 0.5, 0.0, 0.3476], ["Ga", 0.6667, 0.3333, 0.3476], ["Ga", 0.8333, 0.6667, 0.3476], ["Ga", 0.8333, 0.1667, 0.3476], ["N", 0.1667, 0.6667, 0.335], ["N", 0.3333, 1.0, 0.335], ["N", 0.1667, 0.1667, 0.335], ["N", 0.3333, 0.5, 0.335], ["N", 0.5, 0.8333, 0.335], ["N", 0.5, 0.3333, 0.335], ["N", 0.6667, 0.6667, 0.335], ["N", 0.8333, 1.0, 0.335], ["N", 0.6667, 0.1667, 0.335], ["N", 0.8333, 0.5, 0.335], ["N", 0.0, 0.8333, 0.335], ["N", 1.0, 0.3333, 0.335], ["H", 0.3333, 1.0, 0.3149], ["H", 0.1667, 0.1667, 0.3149], ["H", 0.3333, 0.5, 0.3149], ["H", 0.5, 0.8333, 0.3149], ["H", 0.6667, 0.6667, 0.3149], ["H", 0.6667, 0.1667, 0.3149], ["H", 0.8333, 0.5, 0.3149], ["H", 0.0, 0.8333, 0.3149], ["H", 1.0, 0.3333, 0.3149], ["Ga", 0.0002, 0.4996, 0.9986], ["Ga", 0.1897, 0.8381, 0.9998], ["Ga", 0.0055, 0.0209, 0.0001], ["Ga", 0.1422, 0.3167, 0.9996], ["Ga", 0.3306, 0.6858, 0.9986], ["Ga", 0.3292, 0.1627, 0.9998], ["Ga", 0.4888, 0.4906, 0.9996], ["Ga", 0.6673, 0.8343, 0.0008], ["Ga", 0.4851, 0.9838, 0.9991], ["Ga", 0.6697, 0.336, 0.9973], ["Ga", 0.8463, 0.6782, 0.998], ["Ga", 0.8484, 0.1631, 0.0008], ["N", 0.16, 0.6634, 0.0136], ["N", 0.3388, 0.0068, 0.0147], ["N", 0.1732, 0.1735, 0.0144], ["N", 0.3208, 0.5007, 0.0087], ["N", 0.5033, 0.8312, 0.0141], ["N", 0.5004, 0.3301, 0.0117], ["N", 0.6659, 0.6623, 0.0104], ["N", 0.8316, 0.993, 0.0148], ["N", 0.6678, 0.1601, 0.0082], ["N", 0.8346, 0.5048, 0.0111], ["N", 0.0152, 0.8482, 0.0098], ["N", 0.9944, 0.3378, 0.0148], ["Ga", 0.1652, 0.6655, 0.0513], ["Ga", 0.3339, 0.0011, 0.0519], ["Ga", 0.1679, 0.1675, 0.0518], ["Ga", 0.3303, 0.5003, 0.0495], ["Ga", 0.5005, 0.8332, 0.0516], ["Ga", 0.5001, 0.3322, 0.0503], ["Ga", 0.6669, 0.6659, 0.0499], ["Ga", 0.833, 0.999, 0.0521], ["Ga", 0.6665, 0.1654, 0.0494], ["Ga", 0.8339, 0.5007, 0.0499], ["Ga", 0.003, 0.8361, 0.0498], ["Ga", 0.9998, 0.3348, 0.052], ["N", 0.0, 0.5, 0.0637], ["N", 0.1667, 0.8333, 0.0637], ["N", 0.0, 0.0, 0.0637], ["N", 0.1667, 0.3333, 0.0637], ["N", 0.3333, 0.6667, 0.0637], ["N", 0.3333, 0.1667, 0.0637], ["N", 0.5, 0.5, 0.0637], ["N", 0.6667, 0.8333, 0.0637], ["N", 0.5, 0.0, 0.0637], ["N", 0.6667, 0.3333, 0.0637], ["N", 0.8333, 0.6667, 0.0637], ["N", 0.8333, 0.1667, 0.0637], ["Ga", 0.0, 0.5, 0.1022], ["Ga", 0.1667, 0.8333, 0.1022], ["Ga", 0.0, 0.0, 0.1022], ["Ga", 0.1667, 0.3333, 0.1022], ["Ga", 0.3333, 0.6667, 0.1022], ["Ga", 0.3333, 0.1667, 0.1022], ["Ga", 0.5, 0.5, 0.1022], ["Ga", 0.6667, 0.8333, 0.1022], ["Ga", 0.5, 0.0, 0.1022], ["Ga", 0.6667, 0.3333, 0.1022], ["Ga", 0.8333, 0.6667, 0.1022], ["Ga", 0.8333, 0.1667, 0.1022], ["N", 0.1667, 0.6667, 0.1148], ["N", 0.3333, 1.0, 0.1148], ["N", 0.1667, 0.1667, 0.1148], ["N", 0.3333, 0.5, 0.1148], ["N", 0.5, 0.8333, 0.1148], ["N", 0.5, 0.3333, 0.1148], ["N", 0.6667, 0.6667, 0.1148], ["N", 0.8333, 1.0, 0.1148], ["N", 0.6667, 0.1667, 0.1148], ["N", 0.8333, 0.5, 0.1148], ["N", 0.0, 0.8333, 0.1148], ["N", 1.0, 0.3333, 0.1148], ["Ga", 0.1667, 0.6667, 0.1533], ["Ga", 0.3333, 1.0, 0.1533], ["Ga", 0.1667, 0.1667, 0.1533], ["Ga", 0.3333, 0.5, 0.1533], ["Ga", 0.5, 0.8333, 0.1533], ["Ga", 0.5, 0.3333, 0.1533], ["Ga", 0.6667, 0.6667, 0.1533], ["Ga", 0.8333, 1.0, 0.1533], ["Ga", 0.6667, 0.1667, 0.1533], ["Ga", 0.8333, 0.5, 0.1533], ["Ga", 0.0, 0.8333, 0.1533], ["Ga", 1.0, 0.3333, 0.1533], ["N", 0.0, 0.5, 0.1659], ["N", 0.1667, 0.8333, 0.1659], ["N", 0.0, 0.0, 0.1659], ["N", 0.1667, 0.3333, 0.1659], ["N", 0.3333, 0.6667, 0.1659], ["N", 0.3333, 0.1667, 0.1659], ["N", 0.5, 0.5, 0.1659], ["N", 0.6667, 0.8333, 0.1659], ["N", 0.5, 0.0, 0.1659], ["N", 0.6667, 0.3333, 0.1659], ["N", 0.8333, 0.6667, 0.1659], ["N", 0.8333, 0.1667, 0.1659], ["Ga", 0.0, 0.5, 0.2043], ["Ga", 0.1667, 0.8333, 0.2043], ["Ga", 0.0, 0.0, 0.2043], ["Ga", 0.1667, 0.3333, 0.2043], ["Ga", 0.3333, 0.6667, 0.2043], ["Ga", 0.3333, 0.1667, 0.2043], ["Ga", 0.5, 0.5, 0.2043], ["Ga", 0.6667, 0.8333, 0.2043], ["Ga", 0.5, 0.0, 0.2043], ["Ga", 0.6667, 0.3333, 0.2043], ["Ga", 0.8333, 0.6667, 0.2043], ["Ga", 0.8333, 0.1667, 0.2043], ["N", 0.1667, 0.6667, 0.2169], ["N", 0.3333, 1.0, 0.2169], ["N", 0.1667, 0.1667, 0.2169], ["N", 0.3333, 0.5, 0.2169], ["N", 0.5, 0.8333, 0.2169], ["N", 0.5, 0.3333, 0.2169], ["N", 0.6667, 0.6667, 0.2169], ["N", 0.8333, 1.0, 0.2169], ["N", 0.6667, 0.1667, 0.2169], ["N", 0.8333, 0.5, 0.2169], ["N", 0.0, 0.8333, 0.2169], ["N", 1.0, 0.3333, 0.2169], ["H", 0.3333, 1.0, 0.237], ["H", 0.1667, 0.1667, 0.237], ["H", 0.3333, 0.5, 0.237], ["H", 0.5, 0.8333, 0.237], ["H", 0.6667, 0.6667, 0.237], ["H", 0.6667, 0.1667, 0.237], ["H", 0.8333, 0.5, 0.237], ["H", 0.0, 0.8333, 0.237], ["H", 1.0, 0.3333, 0.237], ["N", 0.3124, 0.7035, 0.5883], ["Ca", 0.083, 0.9335, 0.6145], ["O", 0.9125, 0.3101, 0.7944], ["O", 0.3016, 0.6373, 0.7018], ["O", 0.3306, 0.3595, 0.8018], ["O", 0.3104, 0.932, 0.7333], ["Ta", 0.6475, 0.917, 0.857], ["O", 0.5716, 0.9842, 0.5863], ["O", 0.0842, 0.0597, 0.7413], ["O", 0.2274, 0.8503, 0.6307], ["O", 0.1483, 0.3087, 0.6915], ["O", 0.2229, 0.4549, 0.7509], ["O", 0.423, 0.2112, 0.7471], ["Ca", 0.644, 0.1518, 0.8924], ["Ta", 0.7808, 0.2677, 0.7682], ["Ca", 0.8751, 0.8145, 0.8871], ["O", 0.0021, 0.0844, 0.7933], ["O", 0.8216, 0.0343, 0.6348], ["Ca", 0.0838, 0.8484, 0.7178], ["O", 0.5671, 0.1276, 0.7037], ["O", 0.0234, 0.9899, 0.9136], ["Ca", 0.2766, 0.826, 0.8921], ["O", 0.3347, 0.0288, 0.9083], ["O", 0.294, 0.1251, 0.9645], ["Ca", 0.6897, 0.5708, 0.6119], ["Ca", 0.0751, 0.4627, 0.675], ["Ca", 0.7472, 0.777, 0.7167], ["Ta", 0.2945, 0.3551, 0.837], ["Ta", 0.7218, 0.9621, 0.6027], ["O", 0.8832, 0.7024, 0.8471], ["O", 0.0953, 0.7831, 0.5857], ["Ca", 0.2261, 0.1411, 0.8931], ["Ca", 0.2674, 0.7993, 0.6702], ["O", 0.1502, 0.1391, 0.6348], ["Ca", 0.3792, 0.4458, 0.6832], ["O", 0.5918, 0.1678, 0.6406], ["O", 0.5039, 0.5763, 0.7257], ["Ca", 0.4313, 0.0258, 0.6123], ["O", 0.0404, 0.6664, 0.6836], ["Ca", 0.8003, 0.3334, 0.6163], ["N", 0.4564, 0.6505, 0.918], ["Ca", 0.9257, 0.6466, 0.7819], ["O", 0.6746, 0.8533, 0.9643], ["Ca", 0.0055, 0.9237, 0.8267], ["O", 0.1235, 0.6453, 0.7817], ["O", 0.7218, 0.5713, 0.6928], ["Ca", 0.6332, 0.9992, 0.7287], ["Ca", 0.5857, 0.3405, 0.663], ["O", 0.6474, 0.7559, 0.873], ["Ca", 0.1113, 0.0949, 0.6759], ["O", 0.6317, 0.0867, 0.7734], ["Ca", 0.284, 0.856, 0.7742], ["Ta", 0.8769, 0.6576, 0.6691], ["O", 0.2066, 0.5994, 0.6401], ["Ca", 0.642, 0.8851, 0.785], ["O", 0.8445, 0.1667, 0.5894], ["O", 0.8735, 0.7574, 0.6381], ["O", 0.1112, 0.9165, 0.7855], ["O", 0.8504, 0.2439, 0.7367], ["Ca", 0.4734, 0.2838, 0.9413], ["Ta", 0.398, 0.1107, 0.7146], ["O", 0.7467, 0.4178, 0.7647], ["O", 0.0064, 0.506, 0.5918], ["Ca", 0.1459, 0.4701, 0.7925], ["Ca", 0.8298, 0.279, 0.9445], ["O", 0.7159, 0.0682, 0.9247], ["Ca", 0.3978, 0.5937, 0.6157], ["O", 0.7338, 0.1182, 0.8537], ["O", 0.2128, 0.1679, 0.8473], ["O", 0.4409, 0.2928, 0.6981], ["O", 0.5962, 0.7981, 0.6227], ["Ta", 0.3627, 0.6147, 0.7343], ["Ca", 0.6825, 0.6819, 0.833], ["O", 0.4612, 0.4999, 0.8528], ["O", 0.68, 0.3443, 0.9609], ["Ca", 0.0245, 0.2395, 0.6211], ["O", 0.5026, 0.9109, 0.878], ["Ca", 0.5204, 0.8725, 0.939], ["O", 0.0074, 0.4837, 0.9624], ["N", 0.995, 0.1725, 0.9737], ["O", 0.4497, 0.7753, 0.7557], ["O", 0.9156, 0.305, 0.6517], ["Ca", 0.8733, 0.0116, 0.941], ["Ca", 0.2475, 0.162, 0.7758], ["Ca", 0.9296, 0.1787, 0.8306], ["O", 0.8131, 0.7979, 0.795], ["O", 0.0424, 0.713, 0.902], ["O", 0.8712, 0.7141, 0.962], ["Ca", 0.725, 0.1229, 0.6671], ["O", 0.5033, 0.5212, 0.588], ["Ca", 0.653, 0.6549, 0.9493], ["O", 0.2515, 0.0086, 0.6889], ["Ca", 0.3453, 0.2964, 0.6105], ["Ta", 0.5113, 0.5574, 0.8944], ["O", 0.8508, 0.9607, 0.849], ["Ca", 0.2919, 0.4541, 0.9401], ["Ca", 0.1605, 0.9336, 0.9404], ["O", 0.7973, 0.4977, 0.6465], ["O", 0.4802, 0.459, 0.6439], ["O", 0.6836, 0.9185, 0.6931], ["Ca", 0.8842, 0.5439, 0.877], ["O", 0.8056, 0.3714, 0.9055], ["N", 0.3786, 0.3706, 0.9057], ["Ca", 0.7385, 0.8402, 0.6573], ["O", 0.1957, 0.3498, 0.5911], ["O", 0.4666, 0.4646, 0.9635], ["Ca", 0.5947, 0.4262, 0.7322], ["O", 0.9239, 0.8448, 0.6868], ["Ta", 0.9427, 0.9329, 0.7677], ["Ca", 0.0569, 0.2464, 0.7308], ["O", 0.3141, 0.1093, 0.5891], ["O", 0.148, 0.3916, 0.8359], ["O", 0.693, 0.5939, 0.9073], ["N", 0.8162, 0.8884, 0.5814], ["O", 0.57, 0.8286, 0.8252], ["O", 0.6719, 0.382, 0.5893], ["N", 0.3384, 0.8384, 0.9725], ["Ca", 0.8951, 0.5645, 0.9369], ["O", 0.7884, 0.9384, 0.7505], ["Ta", 0.1629, 0.675, 0.6079], ["O", 0.9055, 0.7635, 0.7467]]}, "definitions": "The barrier for holes is the channel's valence edge less the insulator's, and that for electrons is the insulator's conduction edge less the channel's. By our own rule, the glass's valence edge passes over one filled level for every 20 anions, which in oxides usually puts it 0.2 to 0.7 eV under the highest, and with nitrogen can put it further. Its conduction edge passes over up to as many empty levels that are spread over fewer than ten atoms.", "run_times": ["r²SCAN and HSE06 on the channel's crystal (4 atoms): 11 s on 16 vCPUs (Intel Xeon).", "melt, quench and vibrations of the glass with PET-MAD, 6 runs (112 atoms): 2,282 to 2,369 s each on 4 vCPUs (AMD EPYC).", "r²SCAN relaxation of the glass in the DFT code, 6 runs (112 atoms): 209 to 995 s each on 16 vCPUs (AMD EPYC, Intel Xeon).", "levels of the glass in the DFT code, once with HSE06 and twice with dielectric-dependent PBE0, 6 runs (112 atoms): 305 to 668 s each on 16 vCPUs (AMD EPYC, Intel Xeon).", "melt and quench of the insulator on the channel with PET-MAD, 10 runs (289 atoms): 1,284 to 3,739 s each on 16 vCPUs (AMD EPYC).", "r²SCAN relaxation of the stack in the DFT code, 10 runs (379 atoms): 475 to 1,218 s each on 16 vCPUs (AMD EPYC, Intel Xeon)."]}